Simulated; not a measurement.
{"film": "amorphous In–Ga–Zn oxide (In:Ga:Zn = 3:2:1)", "defect": "an oxygen vacancy", "method": "Plane-wave PAW DFT in VASP 6.6.1, with the potentials In_d, Ga_d_GW, Zn, O and H, at 450 eV, in a periodic amorphous cell of about 72 metal atoms, made self-consistent at the one k-point (¼, ¼, ¼). Each run begins with a rough one in PBEsol, which in a charged cell gives a BRMIX warning, as it starts from neutral atoms. Every run is a single point at a structure that r²SCAN relaxed in our DFT code, in a cell that a learned potential had quenched. A defect's structure is a minimum from a search about one site. It needn't be the lowest there, nor its charge the stable one. The cell has one defect for about 100 O, and a uniform background cancels any charge. Its O are matched to the perfect film's by the least movement, which also names any vacant site, and a distance from the defect is from the nearest of that site and its H. r²SCAN and LAK are meta-GGAs, and HSE06 is a screened hybrid. A shift is a core electron's binding energy, as XPS sees it, less its element's mean in the perfect cell. An initial-state shift has no hole, and is that of the depth of r²SCAN's 1s level, for the metals too. A shift with the hole comes from the cost in total energy of taking an electron from one atom's O 1s, In 3d, Ga 2p or Zn 2p shell and out of the cell, while the valence electrons relax, without spin, and the atoms and the other core electrons are held. That cost less the 1s level's depth is set against its mean over eight O, or two atoms of that metal, drawn at random from the perfect cell, and the difference is added to the initial-state shift. A defect's cell is aligned with the perfect one on the levels of the half of the atoms that lie furthest from the defect. The atoms described are any hydroxyl's O, the nearest metal to any H on metal and, where electrons are trapped, the nearby metal or pair of metals whose spheres gain most s electrons in r²SCAN. Beside an H, those must also match the metals that hold the electrons in our DFT code. If that leaves no O or no metal, the most changed one is added, which is that within 4 Å whose 1s level the defect moves most, up or down. In, Ga and Zn count as bonded to O within 2.65, 2.35 and 2.5 Å, and to H within 2.45, 2.2 and 2.25, and H to O within 1.3.", "film's_making": "The film is modelled by 8 cubic, periodic and stoichiometric cells of 174 atoms, with no surface and no hydrogen of their own. A learned potential cooled each from a melt, at 10 K/ps from 1,900 to 700 K, at no pressure. r²SCAN relaxed the cells to zero pressure, though a cube keeps a shear stress of about 1 GPa, and aged them: it put a vacancy (neutral, and +2) or a proton at each O, or a hydride beside each metal atom, relaxed, undid that and relaxed again, and kept any form that was over 0.04 eV lower with no O–O or metal–metal bond. A wider search can still find lower ones. A sputtered or ALD film isn't made so, and its structure may differ.", "known_errors": "An initial-state shift can have the wrong sign beside a defect: in our first 450 or so defects, r²SCAN's hole added 0.4 to 1.0 eV at a hydroxyl, and took 0.3 to 1.0 eV from a metal with trapped electrons, 0.2 ± 0.1 from a hydride's metal and 0.1 ± 0.2 from an O beside a vacancy. Beside a charged defect that was alone, with no free carriers, the shifts would be roughly 0.2 eV higher for each positive charge and lower for each negative one, which can be 100% of them, and that isn't added. The few drawn atoms leave the zero of the shifts with a hole unsure by about 0.04 eV, or 8% of a shift of 0.5 eV. In five defects' cells, a cutoff of 600 eV or four k-points moved r²SCAN's shifts by at most 0.01 eV, or 2% of their mean size. Between gases, such shifts were within about 5% of those of PySCF with all electrons, though each metal had only two or three gases. No larger cell was tried, and no second code has repeated a film.", "lab_check": "Against hydroxyls' measured O 1s shifts in eight crystalline hydroxides and oxyhydroxides, r²SCAN's were 14% (0.16 eV) off on average, mostly too small, which passes our bar of 25%. LAK's and HSE06's were 12% off. In amorphous InGaZnO₄, ZnGa₂O₄ and ZnAl₂O₄, seven separations of O 1s from a metal's line, less the same in that metal's own oxide, were 92% (0.23 eV) off in r²SCAN, which misses that bar, though the sources themselves scatter by 0.1 to 0.3 eV. The shifts of metal–metal bonds in GaSe and InSe had the right sign and were 33% too small, but are too few for a test. No shift at a vacancy or a hydride was checked.", "series": "XPS shifts: oxygen vacancies in amorphous In–Ga–Zn oxide (In:Ga:Zn = 3:2:1)", "cell": {"name": "cell 2, site 82", "atoms_with_no_defect": "In36 Ga24 Zn12 O102", "side_Å": 13.08, "film's_density_g/cm³": 6.15}, "charge": "+2", "metals_about_the_vacant_site_in_the_perfect_film": "In2Zn", "atoms_within_4_Å_of_the_defect_or_described_below,_by_their_numbers_in_this_cell,_xyz_in_Å": "the vacant site: 0.00 0.00 0.00; O 172: -0.28 -2.08 -0.11; In 3: -0.53 -1.18 -1.95; In 1: -1.07 -1.71 1.70; O 107: 2.29 1.33 -0.43; O 142: -0.95 0.15 2.55; Zn 67: -0.01 2.81 0.30; O 162: 1.26 -0.33 -2.52; Ga 57: 2.62 -0.25 -1.20; O 139: -1.76 2.25 0.53; O 87: -2.37 -0.20 -2.26; Ga 38: -2.17 1.45 2.13; O 166: 2.89 -1.86 -0.34; In 10: 1.36 -3.40 -0.17; O 72: 1.59 3.07 1.34; O 102: 3.13 -0.25 2.12; O 93: 0.41 3.52 -1.47", "atoms": [{"line": "O 1s of atom 142", "is": "the most changed O within 4 Å", "neighbours_(and_how_many_O_each_metal_has)": "Ga at 1.84 Å (4 O), Zn at 1.96 Å (4 O), In at 2.04 Å (4 O)", "from_the_defect_Å": 2.72, "in_the_perfect_film": "Ga at 1.81 Å (4 O), Zn at 1.92 Å (4 O), In at 2.07 Å (5 O)", "moved_from_there_Å": 0.26, "initial-state_shift_in_r²SCAN_eV": 0.05, "of_which_the_change_from_the_perfect_film_eV": 0.71, "shift_with_the_hole_eV": {"r²SCAN": 0.23, "LAK": 0.23, "HSE06": 0.27}}, {"line": "Zn 2p of atom 67", "is": "the most changed metal within 4 Å", "neighbours": "O at 1.86, 1.93 and 1.95 Å; nearest metal Ga at 2.91 Å", "from_the_defect_Å": 2.83, "in_the_perfect_film": "O at 1.97, 2.01, 2.05, 2.06 and 2.47 Å; nearest metal In at 3.03 Å", "moved_from_there_Å": 0.82, "initial-state_shift_in_r²SCAN_eV": 0.2, "of_which_the_change_from_the_perfect_film_eV": 0.82, "shift_with_the_hole_eV": {"r²SCAN": 0.24, "LAK": 0.23, "HSE06": 0.24}}], "other_atoms_within_4_Å": {"columns": "the atom (and its neighbours), its distance from the defect in Å, its initial-state shift in r²SCAN, and the change in that from the perfect film, in eV", "rows": ["O 172 (In3, was In4) 2.10 0.88 0.35", "In 3 (5 O) 2.34 0.92 0.42", "In 1 (4 O, was 5 O) 2.64 0.09 0.49", "O 107 (In2Ga, was In2GaZn) 2.68 -0.22 0.16", "O 162 (In2GaZn) 2.84 1.12 0.15", "Ga 57 (4 O) 2.90 0.22 0.06", "O 139 (InGaZn) 2.91 -0.19 0.54", "O 87 (InGa2) 3.28 0.67 0.21", "Ga 38 (4 O) 3.37 -0.29 0.36", "O 166 (In2Ga2) 3.45 0.41 0.06", "In 10 (6 O) 3.66 0.24 -0.01", "O 72 (InGaZn) 3.71 -0.17 0.23", "O 102 (InGaZn) 3.79 -0.93 -0.05", "O 93 (InGaZn) 3.83 -0.10 0.30"]}, "initial-state_shifts_in_r²SCAN_of_the_cell's_101_O": {"mean_change_from_the_perfect_film_of_the_10_within_4_Å_eV": 0.27, "greatest_eV": {"here": 1.12, "at_the_same_sites_in_the_perfect_film": 0.97}, "number_over_+0.8_eV": {"here": 4, "at_the_same_sites_in_the_perfect_film": 3}}, "rough_addition_to_the_shifts_beside_the_defect_if_it_were_alone,_with_no_background_or_free_carriers,_as_a_point_charge_in_the_film's_calculated_static_permittivity_eV": 0.36, "mean_seconds_for_one_hole_on_16_vCPUs,_with_the_last_two_starting_from_r²SCAN's_orbitals": {"the start in PBEsol": 320, "r²SCAN": 526, "LAK": 848, "HSE06": 3316}, "run_times": ["r²SCAN ground state, with core levels and field gradients, in VASP, 2 runs (173 to 174 atoms): 637 to 671 s each on 16 vCPUs (Intel Xeon).", "single points with a core hole in r²SCAN, then LAK, then HSE06, in VASP, 2 runs (173 atoms): 4,859 to 5,164 s each on 16 vCPUs (AMD EPYC, Intel Xeon).", "LAK ground state, with core levels and field gradients, in VASP (173 atoms): 854 s on 16 vCPUs (AMD EPYC).", "HSE06 ground state, with core levels and field gradients, in VASP (173 atoms): 3,178 s on 16 vCPUs (AMD EPYC)."]}